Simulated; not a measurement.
{"formula": "V3W2Cr", "space_group": "Cmmm", "property": "altermagnetism and spin splitting", "method": {"name": "r²SCAN", "program": "dft", "known_error": "Its classing of a given order agreed with a second analysis for all 137 antiferromagnets in our tests, so it is as sure as the calculated order and structure."}, "notes": ["The values leave out spin–orbit coupling.", "The remaining notes are on the crystal's structure and ground state.", "r²SCAN puts the magnetic metals Cr, Fe and Co too low in energy beside many of their compounds, so one that has been made can seem unstable, most of all where that element is among its competing phases.", "r²SCAN can give a metal moments that are too large, or that the real one lacks, and can choose the wrong order."], "structure": {"cell": {"a": 4.286, "b": 12.898, "c": 3.03}, "sites": [["V", "2a", 0, 0, 0], ["V", "4i", 0, 0.3355, 0], ["W", "4j", 0, 0.1654, 0.5], ["Cr", "2c", 0.5, 0, 0.5]], "relaxed_in": "r²SCAN", "starting_structure": "a calculated one from the Alexandria database"}, "values": {"is_altermagnet": false, "largest_spin_moment_within_a_sphere_μB": 1.8}, "ground_state": {"method": "r²SCAN", "program": "dft", "energy_above_hull_meV_per_atom": 41, "magnetic_order": "antiferromagnetic"}, "notes_on_the_results": {"notes": ["In the calculated order, spins are opposed in all of the Cr–V1 pairs at 2.62 Å and in none of the Cr–Cr pairs at 3.03 Å. An element's sites are numbered as they come in the structure. The real crystal's pattern can be another.", "It isn't an altermagnet, since a translation takes one spin's atoms to the other's, which makes the two spins' bands the same at every k-point. None of the orders that were searched is one."]}}